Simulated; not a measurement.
{"material": "amorphous SiO₂/largely crystalline HfO₂ with an oxide layer of 75% Dy and 25% Y", "family": "dipole layers between amorphous silica and largely crystalline hafnia", "design": {"dopant": "Y", "codopant": "Dy", "share": 75}, "added_cations_1e14_per_cm2": {"Dy": 5.44, "Y": 1.81}, "method": "Learned potentials made this structure. NEP89 quenched the two films, and PET-MAD relaxed them, and then, with every mass set to 25 u, melted the middle of the stack at 5000 K, held it at 3200 K for 4.5 ps, cooled it to 1400 K in 9 ps and then to 100 K, and relaxed it. r²SCAN in our DFT code at 500 eV (PAW, Γ point, dipole correction) then relaxed it for up to 12 steps, towards 0.12 eV/Å. Atoms tagged 0 stayed where the potentials put them, and those tagged 2 moved as one body. The undoped stacks' and crystalline oxides' values were calculated beforehand in our DFT code, with the same PAW files. A threshold shift is the vacuum step of a blank, which is the same stack with a layer of HfO₂, less this stack's. The learned potential is poor for open 4f shells, so it melted Y in place of Dy, and only the DFT relaxation tells the two apart. There Dy is trivalent, with its 4f electrons held in the core, so their levels are left out of the gap.", "check_against_measurements": "This method missed its check: for six elements, differences between mean shifts were 0.32 V off, where 0.25 was allowed and predicting no change gives 0.44. That supports a large change's direction, and not its size. The other quantities are unchecked. Measured with Dy alone, in other stacks: about −0.25 V from a 1 nm cap, of which an unknown share reached the interface (Van Elshocht et al., Journal of Vacuum Science and Technology B 27, 209, 2009). Measured with Y alone, in other stacks: −0.14 V for 0.1 nm of its oxide, and −0.22 V for 0.7 nm (Zheng et al., IEEE Transactions on Electron Devices, 2022).", "limits": "There is no silicon channel, gate metal or fixed charge, and the layer was put at the interface by hand. The potentials have no explicit long-range electrostatics. PET-MAD's energies favour large dipoles more than r²SCAN's do, so it probably exaggerates differences between layers. The slab's free faces can set its gap. The melt's height is fixed by an assumed volume for each oxide, which the added thickness mostly repeats.", "note": "This is one small glass. Its step scatters from glass to glass by 0.6 to 1.2 V, depending on the layer, so only the mean of many is a prediction. A state's shares are as our DFT code divides it among the atoms, and another division would give other shares.", "caution": "Some of these results are doubtful; see the notes after them.", "zero_of_the_shifts": "The blank only adds HfO₂ to HfO₂, which should shift nothing, yet its vacuum step lies 0.26 ± 0.05 V from that of the stack with no layer, for an unknown cause. So the zero of these shifts is unsure by about that much, and those from the blank were mostly more negative than the measured ones.", "threshold_shift_of_all_cells_V": {"mean": -0.321, "standard_error": 0.068, "cells": 128, "mean_from_the_stack_with_no_layer": -0.056}, "r2SCAN": {"vacuum_step_hafnia_less_silica_eV": -0.582, "slab_gap_eV": 4.421, "highest_filled_state_shares": {"O": 0.95, "Si": 0.0, "Hf": 0.05, "Dy": 0.0, "Y": 0.0}, "lowest_empty_state_shares": {"O": 0.63, "Si": 0.06, "Hf": 0.05, "Dy": 0.17, "Y": 0.09}, "threshold_shift_V": -0.988, "largest_force_left_eV_per_angstrom": 0.062, "dopants": {"Dy": {"effective_coordination_number": 4.9, "oxygen_bond_angstrom": 2.238, "share_of_its_oxygens_on_Si": 0.39, "share_of_its_oxygens_on_Hf": 0.52}, "Y": {"effective_coordination_number": 4.75, "oxygen_bond_angstrom": 2.238, "share_of_its_oxygens_on_Si": 0.11, "share_of_its_oxygens_on_Hf": 0.67}}, "Si_O_Si_bridges": 44, "oxygens_on_one_Si": 8, "O_O_bonds": 0}, "structure_from_the_learned_potentials": {"cell_angstrom": [10.5, 10.5, 29.0], "elements": "O Si Si O O Si Si O O Si O O O O O O Si Si O O O O O Si O O O O O Si O O Si Si Si O O O O O Si O Si O O Si O Si O O O O O O Si Si Si O Si O Si O O O O O Si Si Si O O O O O O O Hf O O Hf Hf O Hf O Hf O O Hf O O O Hf O O Hf O Hf O O Hf O O O O Hf O O O Hf Hf O O O Hf O Hf O Hf O O O Hf O Hf O Hf O O O Hf O O Hf O O Hf O Hf O O O Hf O O Dy O O O Dy O Dy Dy O O O O Dy O Y O O O Dy Y", "tags": "01110110100100100000110011110000010110001101001101000110001101001101100012212112121121211212222111121122221221122221211121122112121112212211212211111111111111111111", "positions_angstrom": [[3.617, 1.126, 7.323], [1.341, 1.773, 10.762], [7.944, 0.762, 11.842], [8.228, 1.206, 10.292], [2.63, 7.328, 5.496], [6.888, 4.626, 10.876], [2.633, 0.007, 13.0], [6.095, 4.151, 5.733], [8.308, 7.772, 13.552], [1.507, 3.139, 6.119], [9.418, 0.23, 5.95], [1.806, 8.08, 9.95], [2.141, 4.634, 5.88], [0.182, 6.115, 5.942], [6.211, 3.293, 10.177], [10.441, 2.784, 5.786], [6.279, 2.517, 5.923], [1.749, 6.162, 6.272], [7.219, 9.412, 6.801], [8.988, 1.961, 7.873], [3.24, 9.344, 12.1], [0.006, 2.264, 15.562], [2.459, 2.173, 5.222], [8.832, 9.543, 6.902], [7.116, 4.422, 12.456], [4.938, 7.808, 11.269], [8.599, 7.404, 10.865], [2.522, 6.881, 12.174], [9.32, 8.074, 6.506], [2.61, 7.685, 8.591], [4.846, 8.746, 6.263], [6.202, 2.205, 7.522], [6.778, 5.261, 6.723], [9.024, 8.266, 12.212], [9.443, 6.507, 6.878], [0.271, 1.019, 9.789], [6.344, 0.788, 12.192], [1.699, 2.822, 7.714], [9.465, 6.393, 8.509], [7.808, 2.2, 5.471], [1.227, 7.324, 11.282], [6.147, 5.945, 10.31], [3.26, 8.761, 6.039], [0.31, 6.031, 10.804], [5.09, 1.649, 5.206], [9.194, 1.832, 6.248], [2.722, 1.799, 9.862], [3.827, 7.879, 12.432], [9.324, 9.931, 8.401], [8.524, 4.798, 10.426], [3.969, 6.852, 8.905], [2.619, 8.9, 7.517], [6.53, 4.688, 8.223], [1.641, 0.888, 12.102], [5.558, 1.021, 13.601], [3.077, 2.262, 8.35], [6.088, 8.315, 7.169], [6.265, 6.781, 6.679], [9.342, 6.193, 10.087], [0.712, 3.131, 11.304], [3.602, 1.123, 5.692], [3.907, 0.925, 13.516], [8.343, 5.433, 6.379], [1.749, 6.509, 7.879], [8.585, 9.8, 11.987], [0.184, 8.203, 12.174], [5.746, 3.326, 8.6], [9.327, 0.916, 9.102], [5.298, 7.228, 9.812], [5.972, 8.356, 8.802], [3.092, 10.142, 5.189], [4.138, 3.494, 8.45], [3.276, 9.964, 16.491], [0.313, 7.944, 21.787], [0.362, 9.695, 23.742], [9.211, 4.534, 17.81], [1.728, 9.694, 22.267], [6.581, 8.071, 17.967], [8.66, 1.728, 12.961], [6.976, 2.687, 22.286], [10.497, 7.933, 19.63], [5.565, 0.942, 21.797], [7.902, 2.75, 18.353], [4.214, 9.566, 19.906], [9.568, 4.438, 23.378], [1.92, 6.143, 16.291], [8.42, 9.691, 23.808], [10.49, 4.474, 19.67], [1.296, 4.272, 18.123], [8.088, 4.437, 21.999], [3.837, 7.793, 17.841], [6.976, 6.188, 22.285], [3.163, 9.692, 23.802], [8.422, 6.191, 23.807], [1.727, 2.693, 22.265], [6.747, 9.725, 20.07], [5.334, 7.903, 19.59], [1.379, 0.847, 18.09], [9.096, 7.91, 18.092], [6.98, 9.689, 22.281], [1.448, 9.747, 20.156], [4.231, 2.765, 19.991], [5.606, 2.687, 23.758], [5.561, 4.436, 21.799], [1.726, 6.194, 22.267], [2.842, 7.944, 21.983], [9.37, 6.146, 19.799], [8.091, 7.939, 21.994], [9.566, 7.94, 23.377], [5.246, 4.528, 19.699], [4.147, 6.266, 19.867], [5.562, 7.932, 21.799], [8.421, 2.687, 23.811], [9.569, 0.94, 23.376], [5.607, 6.185, 23.758], [2.757, 9.639, 18.526], [0.311, 4.442, 21.786], [5.384, 0.937, 19.761], [9.415, 2.763, 19.795], [8.239, 9.726, 16.203], [0.364, 2.693, 23.743], [2.79, 2.743, 18.515], [6.5, 0.955, 18.005], [4.31, 4.441, 23.38], [5.606, 9.689, 23.749], [2.613, 6.156, 18.308], [1.422, 6.166, 20.028], [2.845, 0.941, 21.981], [6.711, 6.295, 20.037], [4.31, 7.94, 23.38], [6.753, 2.578, 20.108], [9.445, 9.72, 19.808], [0.034, 0.967, 19.635], [2.841, 4.446, 21.984], [0.362, 6.191, 23.744], [8.018, 9.684, 18.303], [0.316, 0.947, 21.786], [4.311, 0.94, 23.378], [9.09, 1.014, 18.024], [1.455, 2.634, 20.123], [8.093, 0.939, 21.991], [7.857, 6.227, 18.218], [3.164, 2.692, 23.794], [3.164, 6.194, 23.799], [2.845, 8.014, 15.582], [1.869, 9.878, 14.288], [6.021, 10.376, 14.71], [4.339, 7.695, 13.959], [9.476, 3.725, 12.362], [5.841, 2.393, 14.415], [7.057, 8.233, 15.234], [4.933, 1.168, 16.372], [3.078, 2.414, 16.426], [7.632, 2.801, 16.294], [1.378, 8.084, 18.164], [7.342, 6.193, 16.105], [7.199, 4.391, 14.813], [6.644, 4.445, 18.265], [8.608, 1.21, 15.334], [9.338, 4.51, 14.36], [3.829, 4.482, 18.168], [3.916, 0.976, 18.382], [1.648, 0.96, 15.894], [0.211, 4.43, 16.126]]}, "structure_after_r2SCAN": {"cell_angstrom": [10.5, 10.5, 29.0], "elements": "O Si Si O O Si Si O O Si O O O O O O Si Si O O O O O Si O O O O O Si O O Si Si Si O O O O O Si O Si O O Si O Si O O O O O O Si Si Si O Si O Si O O O O O Si Si Si O O O O O O O Hf O O Hf Hf O Hf O Hf O O Hf O O O Hf O O Hf O Hf O O Hf O O O O Hf O O O Hf Hf O O O Hf O Hf O Hf O O O Hf O Hf O Hf O O O Hf O O Hf O O Hf O Hf O O O Hf O O Dy O O O Dy O Dy Dy O O O O Dy O Y O O O Dy Y", "tags": "01110110100100100000110011110000010110001101001101000110001101001101100012212112121121211212222111121122221221122221211121122112121112212211212211111111111111111111", "positions_angstrom": [[3.617, 1.126, 7.323], [1.335, 1.83, 10.661], [7.92, 0.835, 11.746], [8.267, 1.29, 10.225], [2.63, 7.328, 5.496], [6.907, 4.644, 10.819], [2.601, 0.086, 12.79], [6.095, 4.151, 5.733], [8.242, 7.831, 13.441], [1.507, 3.139, 6.119], [9.418, 0.23, 5.95], [1.785, 8.098, 9.925], [2.141, 4.634, 5.88], [0.182, 6.115, 5.942], [6.218, 3.3, 10.166], [10.441, 2.784, 5.786], [6.279, 2.517, 5.923], [1.749, 6.162, 6.272], [7.219, 9.412, 6.801], [8.988, 1.961, 7.873], [3.263, 9.436, 11.92], [0.353, 2.612, 15.18], [2.459, 2.173, 5.222], [8.832, 9.543, 6.902], [7.163, 4.478, 12.384], [4.948, 7.821, 11.234], [8.572, 7.44, 10.794], [2.491, 7.005, 12.193], [9.32, 8.074, 6.506], [2.61, 7.685, 8.591], [4.846, 8.746, 6.263], [6.202, 2.205, 7.522], [6.778, 5.261, 6.723], [8.968, 8.333, 12.128], [9.443, 6.507, 6.878], [0.316, 1.061, 9.665], [6.305, 0.918, 11.956], [1.699, 2.822, 7.714], [9.465, 6.393, 8.509], [7.808, 2.2, 5.471], [1.194, 7.392, 11.275], [6.147, 5.954, 10.277], [3.26, 8.761, 6.039], [0.295, 6.073, 10.829], [5.09, 1.649, 5.206], [9.194, 1.832, 6.248], [2.765, 1.781, 9.853], [3.828, 7.985, 12.363], [9.324, 9.931, 8.401], [8.537, 4.809, 10.356], [3.969, 6.852, 8.905], [2.619, 8.9, 7.517], [6.53, 4.688, 8.223], [1.5, 0.906, 11.984], [5.48, 1.188, 13.334], [3.077, 2.262, 8.35], [6.088, 8.315, 7.169], [6.265, 6.781, 6.679], [9.343, 6.219, 10.078], [0.777, 3.228, 11.153], [3.602, 1.123, 5.692], [3.804, 1.118, 13.237], [8.343, 5.433, 6.379], [1.749, 6.509, 7.879], [8.512, 9.855, 11.869], [0.132, 8.297, 12.108], [5.746, 3.326, 8.6], [9.346, 0.923, 9.07], [5.3, 7.231, 9.794], [5.972, 8.356, 8.802], [3.092, 10.142, 5.189], [4.138, 3.494, 8.45], [3.551, 10.296, 16.146], [0.577, 8.243, 21.38], [0.626, 9.994, 23.335], [9.427, 4.786, 17.42], [1.991, 9.992, 21.86], [6.782, 8.383, 17.563], [8.679, 1.792, 12.838], [7.24, 2.986, 21.878], [10.749, 8.229, 19.2], [5.829, 1.24, 21.39], [8.135, 3.016, 17.994], [4.465, 9.856, 19.534], [9.832, 4.736, 22.97], [2.09, 6.379, 15.977], [8.684, 9.99, 23.4], [10.732, 4.745, 19.281], [1.541, 4.54, 17.748], [8.352, 4.735, 21.592], [4.052, 8.087, 17.495], [7.24, 6.486, 21.878], [3.427, 9.99, 23.394], [8.686, 6.49, 23.4], [1.991, 2.991, 21.857], [7.0, 9.988, 19.69], [5.56, 8.193, 19.21], [1.648, 1.202, 17.639], [9.318, 8.183, 17.694], [7.243, 9.988, 21.874], [1.702, 10.074, 19.736], [4.488, 3.075, 19.605], [5.87, 2.986, 23.351], [5.825, 4.735, 21.392], [1.99, 6.492, 21.86], [3.106, 8.243, 21.576], [9.637, 6.428, 19.39], [8.355, 8.238, 21.587], [9.83, 8.238, 22.97], [5.507, 4.82, 19.31], [4.393, 6.552, 19.51], [5.826, 8.231, 21.391], [8.685, 2.985, 23.404], [9.832, 1.239, 22.969], [5.871, 6.484, 23.351], [3.019, 9.971, 18.141], [0.575, 4.741, 21.378], [5.624, 1.221, 19.4], [9.666, 3.021, 19.389], [8.269, 9.994, 15.842], [0.627, 2.992, 23.336], [3.06, 3.048, 18.13], [6.787, 1.223, 17.72], [4.573, 4.74, 22.972], [5.87, 9.988, 23.341], [2.872, 6.418, 17.95], [1.668, 6.481, 19.616], [3.109, 1.24, 21.574], [6.959, 6.577, 19.619], [4.574, 8.239, 22.972], [7.006, 2.888, 19.73], [9.71, 10.021, 19.381], [0.317, 1.257, 19.207], [3.104, 4.744, 21.576], [0.626, 6.49, 23.336], [8.239, 9.959, 17.93], [0.58, 1.246, 21.378], [4.575, 1.238, 22.971], [9.371, 1.289, 17.548], [1.706, 2.916, 19.727], [8.357, 1.238, 21.584], [8.093, 6.494, 17.834], [3.428, 2.991, 23.387], [3.428, 6.493, 23.391], [2.85, 8.337, 15.385], [1.879, 9.994, 14.114], [5.906, 10.521, 14.41], [4.391, 7.883, 13.864], [9.525, 3.769, 12.238], [5.769, 2.568, 14.11], [6.957, 8.477, 15.053], [5.298, 1.457, 16.068], [3.48, 2.764, 16.09], [7.738, 2.91, 15.925], [1.596, 8.447, 17.695], [7.454, 6.438, 15.842], [7.284, 4.614, 14.639], [6.882, 4.682, 17.856], [9.017, 1.412, 15.159], [9.412, 4.727, 14.126], [4.093, 4.8, 17.782], [4.157, 1.271, 18.05], [2.069, 1.366, 15.452], [0.452, 4.762, 15.752]]}, "notes_on_the_results": {"known_limit": "Where our DFT code holds a lanthanide's 4f shell in the core, it uses pslibrary's PAW files with an added f projector. That projector was set by agreement with VASP, so a repeat in VASP isn't wholly independent. "}, "run_times": ["melt and quench of 2 cells with the learned potential PET-MAD, 64 runs (164 atoms): 2,912 to 4,964 s each on 4 vCPUs (AMD EPYC, Intel Xeon).", "r²SCAN relaxation in our DFT code, 128 runs (164 atoms): 131 to 1,145 s each on 16 vCPUs (AMD EPYC, Intel Xeon).", "HSE06 single point in our DFT code, 4 runs (164 atoms): 548 to 1,209 s each on 16 vCPUs (AMD EPYC, Intel Xeon)."]}